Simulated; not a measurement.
{"material": "amorphous Zn₄₂Ge₃₀Si₂₀In₈ oxide", "nominal_atomic_percent": {"Ge": 11.81, "In": 3.15, "O": 60.63, "Si": 7.87, "Zn": 16.54}, "how_its_cells_were_made": "The learned potential PET-MAD-S 1.6 cooled 6 melts of about 102 atoms (starting temperature 3200 to 3900 K) at 71 to 87 K/ps, with its pressure corrected to DFT's, to 45% of their starting temperature, and then to 300 K in a few ps. VASP, in r²SCAN+rVV10 without spin, then relaxed each glass's atoms and volume at 0 K. Springs kept the hot anions from pairing. So fast a quench leaves more disorder than a real glass has, and the composition may really crystallise or unmix.", "cell": "Number 1 of 6. One cell's values scatter about the glass's.", "atoms_in_the_cell": {"Ge": 12, "In": 4, "O": 63, "Si": 8, "Zn": 17}, "structure": {"method": "A learned potential's quench, last relaxed in r²SCAN+rVV10 by our DFT code.", "cubic_cell_side_angstrom": 11.023, "positions_angstrom": {"Ge": [[2.82, 1.6, 5.65], [8.58, 3.6, 5.16], [6.51, 9.82, 5.43], [9.25, 9.9, 1.83], [3.3, 3.64, 3.19], [1.97, 5.92, 0.39], [1.62, 5.55, 8.46], [4.62, 3.11, 7.73], [0.1, 8.28, 7.96], [0.73, 3.87, 4.78], [4.06, 7.12, 7.18], [7.26, 5.87, 9.79]], "In": [[7.21, 0.15, 10.98], [1.36, 2.76, 11.0], [7.02, 6.95, 1.46], [10.33, 5.86, 2.59]], "O": [[7.95, 8.71, 5.26], [4.44, 2.95, 9.43], [10.07, 0.25, 5.78], [8.18, 7.07, 10.67], [3.67, 7.52, 3.65], [7.31, 6.37, 8.09], [0.17, 8.63, 6.22], [3.38, 2.25, 2.05], [0.07, 0.97, 0.2], [6.17, 9.73, 7.16], [9.46, 6.68, 4.46], [3.8, 2.94, 4.71], [7.85, 4.22, 9.91], [7.48, 2.79, 4.12], [2.63, 4.27, 0.55], [6.63, 9.42, 9.76], [4.25, 10.3, 8.85], [7.49, 10.55, 2.04], [3.92, 0.37, 5.06], [0.33, 6.06, 0.83], [1.65, 9.76, 4.02], [3.22, 8.48, 6.5], [0.76, 7.32, 3.36], [4.94, 0.45, 0.66], [5.9, 5.88, 10.95], [3.44, 6.54, 1.15], [10.81, 1.36, 8.22], [10.57, 3.16, 1.25], [2.2, 1.28, 9.76], [7.16, 0.35, 5.16], [8.47, 5.38, 1.83], [9.2, 2.7, 6.54], [4.94, 7.75, 8.55], [0.88, 5.17, 5.88], [5.22, 8.38, 1.61], [5.44, 6.51, 6.11], [2.45, 8.82, 1.77], [1.16, 3.97, 9.02], [9.05, 10.02, 0.07], [3.06, 5.71, 7.41], [9.69, 0.66, 2.45], [5.67, 1.16, 2.94], [7.62, 4.93, 5.85], [4.57, 4.79, 2.89], [5.39, 9.31, 4.25], [8.54, 0.28, 7.74], [3.03, 2.76, 7.07], [5.63, 2.05, 6.76], [6.85, 6.85, 3.6], [1.94, 0.39, 6.75], [6.38, 1.21, 9.48], [1.12, 9.41, 8.83], [9.45, 8.66, 8.18], [10.94, 9.41, 1.97], [5.65, 3.03, 0.94], [10.05, 4.0, 4.18], [1.17, 2.21, 5.15], [8.45, 1.91, 0.54], [8.6, 8.32, 2.58], [5.6, 4.56, 7.72], [1.64, 4.24, 3.28], [2.25, 6.51, 9.8], [0.24, 6.55, 8.03]], "Si": [[3.73, 7.85, 2.06], [4.92, 1.77, 1.64], [9.95, 1.64, 1.13], [1.15, 8.8, 2.8], [9.69, 1.22, 7.06], [8.22, 7.61, 4.04], [6.58, 5.54, 6.9], [5.49, 9.29, 8.64]], "Zn": [[5.56, 1.74, 4.81], [8.48, 8.72, 9.77], [6.35, 3.01, 10.11], [6.79, 0.86, 7.64], [2.71, 9.98, 7.76], [9.14, 9.69, 6.57], [4.61, 4.72, 0.82], [7.84, 1.07, 3.34], [0.54, 0.05, 9.62], [8.69, 3.93, 0.66], [5.61, 10.13, 2.45], [5.06, 6.28, 4.1], [3.47, 9.41, 4.73], [0.31, 6.92, 5.28], [0.73, 10.49, 5.49], [4.16, 0.95, 9.9], [1.48, 2.22, 8.11]]}}, "density": {"method": "The volume that VASP's r²SCAN+rVV10 gave after the learned potential's quench.", "known_error": "It was 4% from the measured density (root mean square) in 45 oxide glasses and dense films.", "g_per_cm3": 4.56}, "thermal_conductivity": {"method": "Calculated by the harmonic theory of Allen and Feldman, in r²SCAN+rVV10 without spin, by our plane-wave PAW DFT code. That relaxed the cell's atoms again at its volume, to 0.003 eV/Å, and found its force constants by perturbation theory, at 500 eV and Γ. They were interpolated to 4×4×4 wavevectors, with the long-ranged forces of the Born charges. A mode's diffusivity sums its couplings to the others by the heat flux, and we gave that sum's delta function a Gaussian's standard deviation of 1.1 meV, which is four spacings of the lower half of the modes. The modes have Bose–Einstein statistics, and the structure is frozen at every temperature. Anharmonicity, the long free paths of sound waves, any electrons' heat and a film's interfaces are left out.", "known_error": "It usually reads low, and it failed its check on films. For about 55 bulk oxide glasses at room temperature, it gave a median 0.8 of the measured value, and 0.65 to 1.1 for eight in ten. About a quarter of those were measured as diffusivities, which we multiplied by our own heat capacities. For 19 oxide and nitride films the median was 0.8 too, but that range was 0.5 to 1.6, and it predicted the changes between one laboratory's films no better than assuming none. In–Zn and In–Ga–Zn oxides read 0.45 to 0.75, and no oxide of Hf or Zr could be checked. Other temperatures are nearly unchecked, and the cold values can be much lower still, as Si₃N₄'s was at 100 K.", "at_300_k_w_per_m_k": 0.631, "along_x_y_and_z_at_300_k_w_per_m_k": [0.664, 0.639, 0.591], "by_temperature_w_per_m_k": {"100 K": 0.379, "150 K": 0.486, "200 K": 0.554, "250 K": 0.599, "300 K": 0.631, "400 K": 0.673, "500 K": 0.696, "600 K": 0.711}}, "dielectric_response": {"method": "Perturbation theory in r²SCAN+rVV10 by our DFT code, on a shifted 2×2×2 mesh, with the ions' part from the harmonic modes at Γ. One soft mode can dominate that part in a cell.", "known_error": "These weren't themselves checked against measurements. In 356 oxide cells both constants were a median 2% above those of a method in VASP, whose static constant erred by about 25% against measured oxides. That one was 1.6 to 1.8 times too high for five of nine films with much La or Zr, and only 0.4 to 0.6 of the four highest measured constants, those of Nb₂O₅, SrTa₂O₆, LaLuO₃ and a bismuth borate.", "electronic_dielectric_constant": 3.22, "static_dielectric_constant": 9.05, "mean_born_charges_e": {"Ge": 3.33, "In": 3.2, "O": -1.82, "Si": 3.23, "Zn": 2.12}}, "run_times": ["r²SCAN+rVV10 relaxation, perturbation theory with a field and Allen–Feldman sums in our DFT code (104 atoms): 611 s on 16 vCPUs (AMD EPYC)."]}